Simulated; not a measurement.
{"formula": "Ca3In2As4", "space_group": "Pnnm", "property": "point defect", "of": {"defect": "C on As's site", "site": ["As", "4g", 0.2576, 0.5708, 0]}, "method": {"name": "r²SCAN+rVV10 supercell at one k-point, searched from several starting structures in PBEsol, corrected for its size, and set against HSE06's band edges", "program": "VASP 6.6.1, with our DFT code for the band edges and the permittivity, and pydefect 0.10.1 for the correction", "known_error": "Twenty-four acceptors' levels were 0.26 eV from measured ones on average, and mostly too deep; formation energies were 0.5 eV off for Schottky and Frenkel pairs, nearly all in halides, and a like calculation of neutral oxygen vacancies was 0.8 eV off."}, "notes": ["Only the nearest neighbours are listed, so longer bonds may be left out."], "caution": "Some of these results are doubtful; see the notes after them.", "values": {"host_band_gap_eV": 0.88, "stable_charges": [0, -1], "transition_levels": [{"charges": "0/-1", "above_valence_band_eV": 0.01, "below_conduction_band_eV": 0.86, "kind": "shallow acceptor"}], "formation_energy_with_fermi_level_at_valence_band_top_eV": {"0": 3.19, "-1": 3.2}, "formation_energy_with_fermi_level_in_mid_gap_eV": 2.76, "growth_for_these_energies": {"favours_the_defect": "most", "chemical_potentials_from_elements_at_0_K_eV": {"C": 0.0, "As": -0.86}, "in_equilibrium_with": ["elemental C", "solid CaIn₂As₂ (structure by analogy)", "solid Ca₃InAs₃ (structure by analogy)"]}}, "structure": {"cell": {"a": 6.606, "b": 16.095, "c": 4.314}, "sites": [["Ca", "2a", 0, 0, 0], ["Ca", "4g", 0.2779, 0.1954, 0], ["In", "4g", 0.14, 0.4117, 0], ["As", "4g", 0.2289, 0.827, 0], ["As", "4g", 0.2576, 0.5708, 0]], "relaxed_in": "r²SCAN+rVV10", "starting_structure": "a calculated one from the Materials Project"}, "ground_state": {"method": "r²SCAN+rVV10", "program": "our DFT code", "energy_above_hull_meV_per_atom": 0, "magnetic_order": "none"}, "notes_on_the_results": {"notes": ["Charges from +1 to −1 were calculated, in a supercell of 72 atoms whose images lie 10.9 Å apart. There, at one mean-value k-point, away from Γ, VASP relaxed ten defect structures with PBEsol, and then, with r²SCAN+rVV10, the best at each charge that the defect held. A relaxation stops, often at its first step in the second functional, once it is predicted to gain under 4 meV more in the first or 8 meV in the second, and that gain is counted. One that runs out of steps may have up to 50 meV left. The size correction (after Kumagai and Oba) uses a static permittivity of 16 to 24 by axis. Of two sites it is on the one that is lowest at a charge of −1, by 0.41 eV in PBEsol. Its other charges were started only there, and on another site its levels may differ.", "Aligned by the mean electrostatic potential, HSE06's valence-band top lies 0.13 eV below r²SCAN+rVV10's, and its conduction-band bottom 0.10 eV above r²SCAN+rVV10's, whose gap is 0.65 eV with the supercell's settings. Unless it is said below, a deep level stays put while those edges move, so its depth changes by that edge's shift.", "The level (0/−1) is shallow: no deeper state of its hole was found by a search that began in PBEsol, and a hydrogen-like model with a calculated band mass of 0.27 free-electron masses binds it by roughly 0.01 eV.", "At a charge of −1, it has 2 In at 2.29 to 2.32 Å and 4 Ca at 2.68 to 2.71 Å, where As had 2 In at 2.64 to 2.68 Å and 4 Ca at 2.92 to 2.95 Å.", "With the Fermi level at the valence-band top, the formation energy is 3.71 eV at a charge of +1. By these runs that charge is never stable, and in a larger cell the defect may not keep it.", "The remaining notes are on the crystal's structure and ground state.", "Learned potentials relaxed some other structures of this formula and put them higher, and DFT didn't calculate them, so one may still be lower.", "At its size, the gap in r²SCAN+rVV10 is typically 20 to 40% too narrow, by our tests, and can be under half the real one."]}, "run_times": {"this_property": ["Our DFT code, r²SCAN single point, 2 runs (18 atoms): 15 s (24 k-points) and 22 s (84 k-points) on 4 vCPUs (AMD EPYC).", "Our DFT code, r²SCAN single point with band energies (18 atoms, 48 k-points, bands at 90 k-points): 24 s on 16 vCPUs (AMD EPYC).", "Our DFT code, r²SCAN single point with band energies (18 atoms, 48 k-points, bands at 4 k-points): 20 s on 4 vCPUs (AMD EPYC).", "Our DFT code, HSE06 single point with band energies (18 atoms, 32 k-points, bands at 1 k-point): 1.9 min on 32 vCPUs (Intel Xeon).", "Our DFT code, r²SCAN single point with band energies (18 atoms, 64 k-points, bands at 4 k-points): 21 s on 4 vCPUs (AMD EPYC).", "Our DFT code, r²SCAN DFPT Γ-point phonons, permittivity and Born charges with their ground state (18 atoms, 84 k-points, further k-points of its own for the field's response): 8.8 min on 16 vCPUs (Intel Xeon).", "pydefect, finite-size charge corrections, 11 runs: 1 to 3 s each on 4 vCPUs (AMD EPYC), summing to 22 s.", "Its runs, timed or not, include those on the perfect crystal, and any on an element, but not those behind its hull of competing phases."]}}